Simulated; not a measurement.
{"formula": "SmPt2Ge2", "space_group": "P4/nmm", "property": "Bader charges", "method": {"name": "r²SCAN, with Bader's analysis of the density", "program": "our DFT code", "known_error": "In our tests on ten compounds of lanthanides with 4f in the core, our DFT code's charge on the lanthanide was 0.03 to 0.08 e higher than VASP's, and no other element's differed by more."}, "notes": ["Sites are numbered by element in the order of the structure's list, and are given only where an element's atoms differ by 0.05 e or more.", "A Bader charge is not an oxidation state: in a salt it's usually smaller, and in an alloy it also counts how the atoms share the space.", "Our own script averages the atoms' charges, and gives any maximum of the density on a bond between two like atoms of a non-metal or metalloid to those atoms.", "Electrons between the atoms, as in an electride, count as an atom's unless the density has a maximum there.", "The values leave out spin–orbit coupling.", "The remaining notes are on the crystal's structure and ground state.", "A real form can lie above another if it is made at high pressure or temperature. DFT can also misrank two forms, as r²SCAN puts rutile above anatase, and hcp Co above bcc.", "Sm is calculated as trivalent, with its 4f electrons held in the core, so their moment and levels are left out. Its PAW file is pslibrary's, regenerated with an added f projector that was set by agreement with VASP.", "The ground state's values with spin–orbit coupling are our DFT code's without it, plus the changes that VASP finds in r²SCAN, since our DFT code can't add it with our PAW files that hold 4f electrons in the core."], "structure": {"origin_choice": 2, "cell": {"a": 4.344, "c": 9.919}, "sites": [["Sm", "2c", 0.25, 0.25, 0.2532], ["Pt", "2a", 0.75, 0.25, 0], ["Pt", "2c", 0.25, 0.25, 0.6228], ["Ge", "2b", 0.75, 0.25, 0.5], ["Ge", "2c", 0.25, 0.25, 0.8692]], "relaxed_in": "r²SCAN", "starting_structure": "a calculated one from the Materials Project"}, "values": {"mean_charges_e": {"Sm": 1.7, "Pt": -1.16, "Ge": 0.31}, "charges_of_unlike_sites_e": {"Pt1": -0.95, "Pt2": -1.37}, "mean_basin_volumes_Å3": {"Sm": 18.4, "Pt": 22.5, "Ge": 15.1}}, "ground_state": {"method": "r²SCAN", "program": "our DFT code", "energy_above_hull_meV_per_atom": 13, "magnetic_order_without_4f_moments": "none"}, "notes_on_the_results": {"notes": ["The remaining notes are on the crystal's structure and ground state.", "The crystal lies 13 meV per atom above another structure of this formula, one built by analogy with a form of LaPt₂Ge₂, in space group P2_1/c."]}, "run_times": {"this_property": ["Our DFT code, r²SCAN single point with Bader charges (10 atoms, 486 k-points): 30 s on 4 vCPUs (AMD EPYC)."]}}